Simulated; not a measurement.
{"formula": "NaAlO2", "space_group": "Pna2_1", "property": "elastic stiffness", "method": {"name": "r²SCAN, from the stresses under strains of about 1% with the atoms relaxed, at 0 K", "program": "dft", "known_error": "In our tests of r²SCAN on semiconductors and insulators without moments, the bulk modulus was typically 6% from the measured one (167 crystals), and the shear modulus 4%, mostly too high (57)."}, "notes": ["The constants are the independent ones, in Voigt's notation, with x along a and y in the plane of a and b.", "The first three moduli are a polycrystal's, as Hill's means of Reuss's and Voigt's bounds, and they give the sound speeds and the Debye temperature. The hydrostatic bulk modulus is a single crystal's, in the limit of zero pressure. The minimum conductivity is Cahill's estimate of what vibrations alone would carry in the same solid fully disordered, at high temperature, and isn't the crystal's.", "An elastically stable crystal can still have unstable vibrations.", "The remaining notes are on the crystal's structure and ground state.", "The gap in r²SCAN is typically 20 to 30% too narrow, by our tests."], "structure": {"cell": {"a": 5.388, "b": 7.007, "c": 5.202}, "sites": [["Na", "4a", 0.0674, 0.1227, 0], ["Al", "4a", 0.0621, 0.6259, 0.0174], ["O", "4a", 0.0333, 0.5785, 0.3487], ["O", "4a", 0.1229, 0.1728, 0.4454]], "relaxed_in": "r²SCAN", "starting_structure": "a calculated one from the Materials Project"}, "values": {"bulk_modulus_GPa": 88.1, "shear_modulus_GPa": 46.6, "young_modulus_GPa": 119, "poisson_ratio": 0.28, "elastically_stable": true, "elastic_constants_GPa": {"C11": 143, "C12": 84.4, "C13": 32.6, "C22": 151, "C23": 66.7, "C33": 145, "C44": 64.8, "C55": 33.7, "C66": 64.6}, "density_g_per_cm3": 2.77, "hydrostatic_bulk_modulus_GPa": 86.5, "bulk_modulus_bounds_GPa": [86.5, 89.6], "shear_modulus_bounds_GPa": [43.6, 49.6], "universal_anisotropy_index": 0.73, "bulk_over_shear_modulus": 1.89, "young_moduli_along_x_y_z_GPa": [96.0, 84.7, 115], "linear_compressibilities_along_x_y_z_per_TPa": [4.83, 1.7, 5.03], "longitudinal_sound_speed_km_per_s": 7.36, "transverse_sound_speed_km_per_s": 4.1, "mean_sound_speed_km_per_s": 4.57, "debye_temperature_K": 589, "minimum_lattice_thermal_conductivity_W_per_m_K": 1.6}, "measured": ["Measured: density 2.693 g/cm³ (β).", "Measured: density 2.74 g/cm³ (β)."], "ground_state": {"method": "r²SCAN", "program": "dft", "energy_above_hull_meV_per_atom": 0, "magnetic_order": "none"}, "run_times": {"this_property": ["r²SCAN relaxation in a fixed cell for the elastic constants, 7 runs (16 atoms, 96 k-points): from 22 s (2 steps) to 68 s (4 steps) on 4 vCPUs, summing to 4.6 min."]}}